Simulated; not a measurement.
{"formula": "La4Sn2Si", "space_group": "C2/m", "property": "plasma frequency and Fermi velocity", "method": {"name": "r²SCAN", "program": "The DFT code and BoltzTraP2 26.3.1", "known_error": "In our tests on 28 metals, its plasma frequencies missed the measured ones by 13% in the median and were mostly too high, most of all in the magnets Fe and FeSn, at 1.7 and 2.6 times the measured."}, "notes": ["BoltzTraP2 interpolated the bands from 256 irreducible k-points. The sums over the Fermi surface are at 300 K, without spin–orbit coupling. The plasma frequency is Drude's, unscreened. All electrons are taken to have one mean free path λ, which isn't calculated. Correlations that make electrons heavier are left out.", "These are the figures of the magnetic order that is given, and can change much with that order."], "caution": "The crystal's structure or ground state is in some doubt; see the notes after the results.", "values": {"plasma_frequency_eV": 1.9, "rms_fermi_velocity_1e5_m_per_s": 3.19, "resistivity_times_mean_free_path_1e-16_ohm_m2": 48.2, "lowest_plasma_frequency_eV": 1.33, "highest_plasma_frequency_eV": 2.45, "resistivity_times_mean_free_path_along_best_axis_1e-16_ohm_m2": 32.4, "resistivity_times_mean_free_path_along_worst_axis_1e-16_ohm_m2": 77.8, "spin_polarisation_of_current_percent": 22}, "structure": {"cell": {"a": 11.986, "b": 4.776, "c": 9.23, "beta": 121.17}, "sites": [["La", "4i", 0.0847, 0, 0.3683], ["La", "4i", 0.3228, 0, 0.9331], ["Sn", "4i", 0.3641, 0, 0.3437], ["Si", "2a", 0, 0, 0]], "relaxed_in": "r²SCAN", "starting_structure": "a calculated one from the Alexandria database"}, "ground_state": {"method": "r²SCAN", "program": "dft", "energy_above_hull_meV_per_atom": 63, "magnetic_order": "ferromagnetic"}, "notes_on_the_results": {"notes": ["The plasma frequency is 2.45 eV at 5° from a, 1.75 at 5° from the normal to the ab plane and 1.33 along b, with a root mean square of 1.90.", "The resistivity times λ is 32.4 × 10⁻¹⁶ Ω m² at 5° from a, 54.1 at 5° from the normal to the ab plane and 77.8 along b, with a harmonic mean of 48.2.", "The mean plasma frequency is 1.48 eV for the majority spin and 1.18 eV for the minority spin, which add in squares. In these sums the two spins have 0.30 and 0.14 states per eV and atom, with root-mean-square velocities of 3.02 and 3.53 × 10⁵ m/s. With one relaxation time, the current's spin polarisation is 22%, in favour of the majority spin.", "The remaining notes are on the crystal's structure and ground state.", "DFT often gives a metal weak moments that the real one lacks, so this one's may not be real."]}, "run_times": {"this_property": ["r²SCAN single point with band energies, 3 runs (7 atoms, 450 k-points, spin-polarised): from 34 s (bands at 104 k-points) to 52 s (bands at 320 k-points) on 16 vCPUs (AMD EPYC), summing to 2.1 min.", "BoltzTraP2, band interpolation and Boltzmann transport, 2 runs (7 atoms, 9 bands): 3 s (104 irreducible k-points) and 3 s (256 irreducible k-points) on 4 vCPUs (Intel Xeon).", "Together these used 33 vCPU-minutes."]}}